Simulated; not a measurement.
{"material": "amorphous Ge₈₁W₁₄Ga₅ oxide", "family": "optical oxide films and glasses", "design": {"base": "Ge", "second": "W", "second_percent": 14, "third": "Ga", "third_percent": 5, "fourth": null, "fourth_percent": 0}, "nominal_atomic_percent": {"Ga": 1.61, "Ge": 26.0, "O": 67.9, "W": 4.49}, "method": "One cell of this glass, which learned potentials quenched from the melt and DFT then relaxed. One cell's values scatter about the glass's. Springs kept the hot anions from pairing. So fast a quench leaves more disorder than a real glass has, and the composition may really crystallise or unmix. VASP then calculated the cells in r²SCAN+rVV10 at one k-point, without spin. A cell counts as relaxed if no force is over 0.15 eV/Å. A learned potential proposes how the ions follow a strain or a field, and directions in which it slides are pinned. That can leave one cell's modulus a fifth too high. The moduli are Voigt's averages, an upper bound. Neighbours are counted within 1.32 times the cation's usual distance to its three nearest anions, and their means are over the cations. The mean bond length averages each kind of bond's median. The formation energy is from the elements' crystals and molecules, whose runs had their own cutoff and k-meshes, with no correction. The electrons' responses are plain r²SCAN's. The spectrum is of independent electrons on a finer mesh, with the empty bands raised by HSE06's shift. Tauc's line is fitted where α is 30,000 to 200,000 per cm, and no gap is given where it ends well below the cells' lowest transitions. The index is at 633 nm, from ε∞ in a finite field, with that spectrum's dispersion.", "check_against_measurements": {"summary": "Against measurements on dense films and bulk glasses of oxides and oxynitrides, this method's mean error, and its root-mean-square error in a change, were: density 1% low and 5% (45 cases); Young's modulus 18% low and 21% (29 cases); index 1% high and 3% (34 cases); dielectric constant κ 3% low and 37% (76 cases); Tauc gap 13% low and 23% (31 cases, and 1 with no value). Over amorphous materials of all sorts, they were 1% high and 2% for 50 bond lengths, and 1% high and 13% for 53 coordination numbers. No formation energy or thermal conductivity was compared.", "properties": {"density": {"bar": "met", "least_change_taken_as_resolved": "12%"}, "Young's modulus": {"bar": "missed, with an error in a change of 21% (23% among films), against a bar of 11% and 64% for predicting no change", "least_change_taken_as_resolved": "26%"}, "refractive index": {"bar": "missed, with an error in a change of 4.1% among films, against a bar of 3.5% and 19% for predicting no change", "least_change_taken_as_resolved": "7%"}, "dielectric constant κ": {"bar": "missed, with an error in a change of 37% (45% among films), against a bar of 15% and 90% for predicting no change", "least_change_taken_as_resolved": "57%"}, "Tauc gap": {"bar": "missed, with an error in a change of 23%, against a bar of 9% and 39% for predicting no change", "least_change_taken_as_resolved": "26%"}, "mean bond length": {"bar": "missed, with an error in a change of 2.7% among films, against a bar of 2% and 22% for predicting no change", "least_change_taken_as_resolved": "4%"}, "mean coordination number": {"bar": "missed, with an error in a change of 13% (15% among films), against a bar of 10% and 69% for predicting no change", "least_change_taken_as_resolved": "17%"}}}, "atoms_in_the_cell": {"Ge": 26, "O": 67, "W": 5}, "density_g_per_cm3": 4.213, "youngs_modulus_gpa": 43.342, "mean_coordination": 4.258, "mean_bond_length_angstrom": 1.774, "formation_energy_ev_per_atom": -1.803, "static_dielectric_constant": 7.066, "refractive_index": 1.701, "tauc_gap_ev": 4.541, "bulk_modulus_gpa": 29.973, "shear_modulus_gpa": 17.213, "electronic_dielectric_constant": 2.811, "hse06_gap_between_levels_at_gamma_ev": 4.063, "failures": [], "structure_from_the_learned_potential": {"cubic_cell_side_angstrom": 11.618, "positions_angstrom": {"Ge": [[2.929, 8.046, 6.202], [7.839, 9.821, 3.493], [2.394, 1.042, 11.404], [2.604, 8.96, 3.17], [4.077, 6.565, 1.271], [5.305, 3.51, 2.864], [5.331, 3.028, 7.753], [11.298, 4.212, 2.251], [10.134, 4.123, 11.145], [9.782, 8.096, 5.151], [7.186, 0.028, 0.385], [9.617, 9.717, 0.898], [6.486, 4.457, 5.387], [9.739, 6.818, 2.114], [7.879, 4.37, 9.316], [0.979, 8.898, 0.218], [9.487, 3.19, 4.697], [5.189, 9.477, 1.967], [3.637, 9.963, 11.054], [9.85, 6.298, 7.732], [2.856, 5.025, 7.603], [5.031, 0.746, 9.807], [2.583, 3.507, 1.719], [0.098, 8.768, 7.543], [0.049, 3.516, 7.091], [7.592, 1.216, 3.197]], "O": [[4.625, 8.866, 0.356], [8.45, 10.523, 11.485], [3.951, 10.115, 3.044], [2.066, 5.686, 9.091], [2.525, 0.55, 7.982], [6.786, 4.775, 10.633], [4.113, 7.724, 2.543], [1.792, 2.061, 1.011], [7.904, 1.212, 1.469], [0.084, 2.152, 8.221], [11.008, 9.069, 5.953], [6.39, 2.368, 3.667], [11.252, 10.016, 0.319], [3.904, 2.563, 2.494], [1.635, 8.469, 1.768], [10.859, 2.864, 5.712], [1.436, 10.352, 3.744], [8.307, 8.999, 4.949], [7.091, 11.328, 3.919], [5.815, 11.026, 1.247], [4.503, 10.689, 9.728], [8.965, 5.333, 0.063], [2.672, 9.995, 6.203], [8.454, 5.897, 8.693], [9.096, 1.663, 3.975], [5.269, 6.861, 8.842], [2.124, 9.245, 10.541], [0.473, 0.253, 6.373], [5.349, 3.29, 6.04], [4.648, 8.472, 6.442], [5.234, 1.357, 8.196], [6.501, 3.853, 1.483], [9.277, 10.238, 2.543], [3.889, 4.887, 1.831], [5.833, 6.519, 0.776], [1.69, 4.006, 6.782], [4.036, 4.005, 8.401], [10.307, 7.595, 3.566], [1.28, 3.929, 2.852], [0.482, 7.334, 11.136], [1.608, 7.915, 7.397], [11.132, 5.856, 1.639], [5.69, 4.89, 3.88], [6.601, 0.872, 10.585], [2.929, 11.17, 0.517], [2.361, 7.881, 4.544], [9.433, 7.982, 0.846], [10.078, 4.298, 3.485], [6.695, 8.816, 2.622], [11.458, 4.965, 10.397], [9.176, 3.317, 9.923], [3.005, 6.674, 11.505], [1.111, 0.663, 10.21], [6.49, 5.94, 6.3], [1.885, 4.432, 0.221], [9.489, 6.631, 6.058], [3.461, 6.259, 6.574], [8.161, 3.964, 5.502], [10.819, 4.851, 7.778], [6.972, 3.5, 8.158], [10.661, 7.683, 8.443], [7.24, 8.366, 7.636], [0.232, 10.297, 8.434], [3.803, 1.735, 10.6], [2.876, 0.931, 4.944], [10.706, 3.213, 0.899], [8.127, 6.045, 2.242]], "W": [[1.827, 11.253, 5.276], [5.879, 7.377, 7.315], [1.474, 5.821, 10.776], [7.18, 5.324, 0.766], [0.879, 0.458, 8.356]]}}, "structure_relaxed_by_dft": {"cubic_cell_side_angstrom": 11.521, "positions_angstrom": {"Ge": [[2.932, 8.031, 6.161], [7.782, 9.75, 3.461], [2.333, 0.97, 11.354], [2.556, 8.91, 3.141], [4.051, 6.511, 1.306], [5.248, 3.547, 2.844], [5.266, 2.975, 7.655], [11.196, 4.129, 2.254], [10.045, 3.994, 11.053], [9.743, 8.024, 5.076], [7.119, 0.071, 0.346], [9.538, 9.656, 0.859], [6.442, 4.458, 5.355], [9.696, 6.745, 2.046], [7.813, 4.278, 9.212], [0.969, 8.807, 0.173], [9.404, 3.172, 4.685], [5.137, 9.429, 1.94], [3.611, 9.802, 10.9], [9.744, 6.257, 7.669], [2.886, 5.019, 7.547], [4.966, 0.717, 9.686], [2.552, 3.419, 1.739], [0.108, 8.703, 7.496], [0.078, 3.526, 7.034], [7.526, 1.233, 3.18]], "O": [[4.603, 8.748, 0.342], [8.37, 10.455, 11.347], [3.899, 10.083, 3.019], [2.062, 5.66, 9.021], [2.511, 0.555, 7.955], [6.709, 4.709, 10.516], [4.078, 7.691, 2.562], [1.742, 1.945, 1.099], [7.845, 1.234, 1.45], [0.108, 2.19, 8.193], [10.968, 9.002, 5.881], [6.375, 2.431, 3.673], [11.176, 9.965, 0.279], [3.906, 2.499, 2.472], [1.595, 8.385, 1.743], [10.821, 2.865, 5.641], [1.374, 10.307, 3.691], [8.252, 8.916, 4.911], [6.998, 11.244, 3.884], [5.727, 10.967, 1.177], [4.499, 10.545, 9.598], [8.918, 5.257, 0.037], [2.634, 9.961, 6.139], [8.348, 5.834, 8.621], [9.045, 1.632, 3.97], [5.188, 6.87, 8.845], [2.104, 9.086, 10.36], [0.43, 0.306, 6.334], [5.233, 3.324, 5.957], [4.645, 8.499, 6.426], [5.139, 1.297, 8.057], [6.442, 3.801, 1.445], [9.218, 10.18, 2.511], [3.86, 4.841, 1.908], [5.777, 6.465, 0.76], [1.709, 4.036, 6.692], [4.017, 3.968, 8.378], [10.276, 7.543, 3.487], [1.268, 3.861, 2.887], [0.446, 7.231, 11.034], [1.63, 7.864, 7.372], [11.092, 5.765, 1.592], [5.689, 4.937, 3.841], [6.537, 0.923, 10.449], [2.851, 10.959, 0.493], [2.324, 7.826, 4.521], [9.368, 7.915, 0.784], [9.941, 4.285, 3.448], [6.654, 8.752, 2.56], [11.388, 4.814, 10.313], [9.083, 3.195, 9.827], [2.96, 6.599, 11.459], [1.033, 0.647, 10.168], [6.442, 5.916, 6.316], [1.935, 4.301, 0.217], [9.446, 6.555, 5.974], [3.523, 6.26, 6.538], [8.113, 3.956, 5.538], [10.712, 4.812, 7.752], [6.922, 3.391, 8.052], [10.555, 7.634, 8.389], [7.221, 8.327, 7.643], [0.196, 10.225, 8.388], [3.732, 1.667, 10.527], [2.827, 1.011, 4.887], [10.595, 3.096, 0.927], [8.07, 6.004, 2.201]], "W": [[1.779, 11.224, 5.216], [5.835, 7.365, 7.317], [1.459, 5.722, 10.708], [7.125, 5.273, 0.732], [0.853, 0.475, 8.311]]}}, "run_times": ["melt and quench on the learned potential PET-MAD-S 1.6 (with VASP's single points, to correct its pressure), 6 runs (98 to 103 atoms): 8,976 to 10,728 s each on 4 vCPUs (AMD EPYC).", "r²SCAN+rVV10 relaxation in VASP, 6 runs (98 to 103 atoms): 1,058 to 2,258 s each on 16 vCPUs (AMD EPYC, Intel Xeon).", "r²SCAN response to a field in VASP, 4 runs (98 to 103 atoms): 2,981 to 4,412 s each on 16 vCPUs (AMD EPYC, Intel Xeon).", "r²SCAN response to a field in VASP (again, by damped steps, as the Born charges had missed their sum rule), 2 runs (98 to 99 atoms): 4,474 to 4,830 s each on 16 vCPUs (AMD EPYC, Intel Xeon).", "r²SCAN+rVV10 force constants in VASP, 4 runs (98 to 103 atoms): 1,392 to 2,052 s each on 16 vCPUs (AMD EPYC, Intel Xeon).", "r²SCAN+rVV10 elastic constants in VASP, 6 runs (98 to 103 atoms): 2,169 to 3,056 s each on 16 vCPUs (AMD EPYC, Intel Xeon).", "HSE06 levels in VASP, 4 runs (98 to 103 atoms): 233 to 427 s each on 16 vCPUs (AMD EPYC).", "r²SCAN optical spectrum in VASP, 4 runs (98 to 103 atoms): 1,285 to 2,038 s each on 16 vCPUs (AMD EPYC)."]}